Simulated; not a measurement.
{"formula": "Hf4MnRu3", "space_group": "Pmmm", "property": "plasma frequency and Fermi velocity", "method": {"name": "r²SCAN", "program": "The DFT code and BoltzTraP2 26.3.1", "known_error": "In our tests on 28 metals, its plasma frequencies missed the measured ones by 13% in the median and were mostly too high, most of all in the magnets Fe and FeSn, at 1.7 and 2.6 times the measured."}, "notes": ["BoltzTraP2 interpolated the bands from 264 irreducible k-points. The sums over the Fermi surface are at 300 K, without spin–orbit coupling. The plasma frequency is Drude's, unscreened. All electrons are taken to have one mean free path λ, which isn't calculated. Correlations that make electrons heavier are left out.", "These are the figures of the magnetic order that is given, and can change much with that order."], "caution": "The crystal's structure or ground state is in some doubt; see the notes after the results.", "structure": {"cell": {"a": 3.205, "b": 4.549, "c": 9.072}, "sites": [["Hf", "1a", 0, 0, 0], ["Hf", "1c", 0, 0, 0.5], ["Hf", "2r", 0, 0.5, 0.2432], ["Mn", "1f", 0.5, 0.5, 0], ["Ru", "1h", 0.5, 0.5, 0.5], ["Ru", "2s", 0.5, 0, 0.2501]], "relaxed_in": "r²SCAN", "starting_structure": "a calculated one from the Alexandria database"}, "values": {"plasma_frequency_eV": 4.48, "rms_fermi_velocity_1e5_m_per_s": 6.41, "resistivity_times_mean_free_path_1e-16_ohm_m2": 16.8, "lowest_plasma_frequency_eV": 3.97, "highest_plasma_frequency_eV": 4.76, "resistivity_times_mean_free_path_along_best_axis_1e-16_ohm_m2": 14.8, "resistivity_times_mean_free_path_along_worst_axis_1e-16_ohm_m2": 21.3, "spin_polarisation_of_current_percent": 3}, "ground_state": {"method": "r²SCAN", "program": "dft", "energy_above_hull_meV_per_atom": 37, "magnetic_order": "ferromagnetic", "kind_of_order_is_decided_in_this_method": false}, "notes_on_the_results": {"notes": ["The plasma frequency is 4.76 eV along a, 4.67 along b and 3.97 along c, with a root mean square of 4.48.", "The resistivity times λ is 14.8 × 10⁻¹⁶ Ω m² along a, 15.6 along b and 21.3 along c, with a harmonic mean of 16.8.", "The mean plasma frequency is 3.21 eV for the majority spin and 3.13 eV for the minority spin, which add in squares. In these sums the two spins have 0.12 and 0.19 states per eV and atom, with root-mean-square velocities of 7.32 and 5.75 × 10⁵ m/s. With one relaxation time, the current's spin polarisation is 3%, in favour of the majority spin.", "The remaining notes are on the crystal's structure and ground state.", "The magnetic order is undecided, since the lowest states are too close to rank with confidence. DFT often gives a metal weak moments that the real one lacks, so this one's may not be real."]}, "run_times": {"this_property": ["r²SCAN single point with band energies, 3 runs (8 atoms, 640 k-points, spin-polarised): from 22 s (bands at 112 k-points) to 37 s (bands at 320 k-points) on 16 vCPUs (AMD EPYC), summing to 91 s.", "BoltzTraP2, band interpolation and Boltzmann transport, 2 runs (8 atoms, 16 bands): 18 s (264 irreducible k-points) and 21 s (112 irreducible k-points) on 4 vCPUs (Intel Xeon).", "Together these used 27 vCPU-minutes."]}}